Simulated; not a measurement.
{"formula": "ScPt", "space_group": "Pm-3m", "property": "relaxed structure and ground state", "method": {"name": "rVV10", "program": "VASP 6.6.1", "in_general": "The crystal is relaxed with density functional theory in VASP, a plane-wave PAW code, using rVV10, a nonlocal van der Waals functional, with spin. DFT starts from a learned potential's guess (PET-MAD or PET-OMat) where that lies near the starting structure, and from the starting structure too where the guess goes far. A few collinear magnetic orders are tried wherever a moment survives, and the relaxation keeps the starting symmetry unless such an order lowers it. All this is at 0 K, for perfectly ordered crystals, without zero-point energy, spin–orbit coupling or a Hubbard U. VASP gives the energies, forces and stresses, and our own optimiser moves the atoms and the cell, with the stress corrected for the finite cutoff."}, "structure": {"cell": {"a": 3.323}, "sites": [["Sc", "1a", 0, 0, 0], ["Pt", "1b", 0.5, 0.5, 0.5]], "relaxed_in": "rVV10", "starting_structure": "a measured one from the Crystallography Open Database", "before_relaxation": {"space_group": "Pm-3m", "cell": {"a": 3.268}, "sites": [["Sc", "1a", 0, 0, 0], ["Pt", "1b", 0.5, 0.5, 0.5]]}}, "values": {"volume_Å3_per_atom": 18.35, "density_g_per_cm3": 10.86, "formation_energy_eV_per_atom": -1.231, "band_gap_eV": 0.0, "magnetic_order": "none"}, "measured": ["Measured at an unlisted temperature: a = 3.268 Å (Physical Review, Section A 137, 119, 1965; COD 1523662). The relaxed volume is 5.1% larger."], "notes_on_the_results": {"notes": ["Relaxed ScPt: space group Pm-3m, 2 atoms in the primitive cell, 18.35 Å³ per atom, 10.86 g/cm³", "Neighbours: Sc has 8 Pt at 2.88 Å and 6 Sc at 3.32 Å. Pt has 8 Sc at 2.88 Å and 6 Pt at 3.32 Å.", "Formation energy: −1.231 eV per atom, from hcp Sc (space group P6_3/mmc) and fcc Pt (space group Fm-3m).", "Magnetism: no moments. No lower state came from starting with parallel spins.", "Band gap (rVV10): none, so it is a metal. The density of states at the Fermi level, averaged over about 0.1 eV, is 0.65 per eV per atom."]}, "run_times": {"this_calculation": ["VASP, rVV10 single point, 3 runs (2 atoms, light settings): from 13 s (128 k-points, spin-polarised) to 23 s (1,024 k-points, spin-polarised) on 16 vCPUs, summing to 49 s.", "The learned potential PET-OMat, finite-difference Hessian to precondition DFT's relaxation, 2 runs (2 atoms): 16 to 17 s each on 4 vCPUs (AMD EPYC).", "VASP, rVV10 relaxation, 2 runs (2 atoms, 3 steps): 32 s (1,372 k-points) and 50 s (3,456 k-points) on 16 vCPUs (Intel Xeon).", "VASP, rVV10 single point with band energies (2 atoms, 1,372 k-points, bands at 118 k-points): 20 s on 16 vCPUs (Intel Xeon).", "Together these used 42 vCPU-minutes."]}}